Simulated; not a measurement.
{"fragment": "N2H4", "formula": "H4N2", "covered_by": "(Cp)*, 2 in the cell, or 1.3 a nm²", "abbreviations": {"Cp": "cyclopentadienyl, C5H5"}, "face": "Ru(0001)", "about": "Part of a network of reactions for the thermal atomic layer deposition of Ru on itself. The slab was cut from the crystal at rev-vdW-DF2's lattice (a = 2.711, c = 4.276 Å), and is 6.4 Å thick, with its lowest 50% of atoms held. In rev-vdW-DF2's tests of this slab with Cl, CO and an adatom, a finer k-mesh than the energies' moved an energy of adsorption by up to 0.01 eV (0.5%), a wider cell (where the site was the same) by 0.01 eV (0.6%), and more held layers by 0.07 eV (3.3%), where the percentages are of those energies' mean size.", "method": "Plane-wave PAW DFT in our DFT code. rev-vdW-DF2 made the structures and vibrations, from starts that learned potentials proposed, and r²SCAN+rVV10, optB88-vdW and RPBE are single points on those structures. optB88-vdW is close kin to rev-vdW-DF2, so their agreement shows little. RPBE has no dispersion, so it binds large fragments too weakly, to the slab and to each other. A star marks what is adsorbed. Energies are electronic, with no zero-point energy unless they say so. PET-MAD ran with D3 dispersion. The slab is Ru100, with its lowest 50 atoms held, in a cell of 1.59 nm² by 22.5 Å, with a dipole correction. Its k-mesh is 2×2 shifted for structures and 3×3 shifted for energies, which are extrapolated from a Gaussian smearing of 0.2 eV. Each energy had a search for lower electronic states. rev-vdW-DF2's also tested for a magnet, and the other methods have spin only where it found one. In a bond or a structure the slab's atoms are marked (s) and the layer's (l), and z is from the slab's highest atom under the layer alone. Atoms count as bonded within 1.22 times the sum of their covalent radii plus 0.1 Å, and hollows of different stacking aren't told apart. Wavenumbers are with the slab held still, so by the reduced mass the stretch of a bond to one of its atoms is too low, by up to about half where that atom is much the lighter. The layer is held still too, so the stretch of a heavy atom's bond to one of its light atoms can be several times too low. The layer's copies are spectators, and whatever the equation names is added to them. Every structure has that same count, which stay whole on the slab but are arranged anew, and its energy is taken against the layer alone, as its own search arranged it, which needn't be the lowest way. What is added can squeeze the spectators into the rest of a small cell, which can cost more than on a wide face at this coverage. Only a metal atom that is added, bare or in a complex, may bond to spectators, and not if one of its ligands is their like. Any other bond to one counts as another species, and so as another step. Whether such a layer would form, or last at a process's temperature, isn't tested here.", "the_layer_alone_in_rev-vdW-DF2": {"copies_by_their_bonds": {"C to 1 Ru (×5)": 2}}, "known_errors": ["Against 9 binding energies of H, O and small molecules on Ru, Rh and Ir, derived from measurements, the mean absolute error was 0.33 eV (29% of the mean size) in rev-vdW-DF2, 0.49 (43%) in r²SCAN+rVV10, 0.33 (29%) in optB88-vdW and 0.29 (25%) in RPBE. In rev-vdW-DF2, all of them were too strong. RPBE's error is mostly that of NH₃ and two alkanes, which it binds too weakly or not at all. In rev-vdW-DF2, 7 differences between them of over 0.2 eV (0.61 on average) were 25% off, and 100% had the right sign. So rev-vdW-DF2 missed our pass mark (0.2 eV and 25%, with differences under 50% off and 85% right in sign). Trends between faces are barely tested. No measured case had a halogen, a precursor or a large ligand, or was on Mo or a compound.", "That check is of clean faces. Among spectators only two values were checked, water's binding among O on Ru and CO's barrier to burning among O on Rh (with 0.44 of a layer, against the measured 0.5), and the mean absolute error was 0.18 eV (20% of the mean size) in rev-vdW-DF2, 0.33 (37%) in r²SCAN+rVV10, 0.18 (21%) in optB88-vdW and 0.27 (30%) in RPBE. These are too few for a pass.", "A lower arrangement may exist. A fragment that is no step's reactant has seldom had such a start.", "Of 161 random states and tops on covered faces, a search twice as long from another seed found one lower by over 0.1 eV for 29 (18%), by 1.12 eV at most, and only a higher one for 25. It found one for 1 of the 2 that had none.", "In 14 random cases with no spin in the narrower cells, VASP's r²SCAN+rVV10 gave the saddles' heights over their two ends within 0.008 eV of this program's on average (1.0% of their mean size), and 0.04 eV at worst."], "search": "The learned potential PET-MAD relaxed 73 starts, and then 32 changes to the lowest. Another learned potential relaxed the lowest again. DFT relaxed 4 of the proposed structures.", "reaction": "N2H4(g) → N2H4*", "its_energy_eV": {"covered": {"rev-vdW-DF2": -1.44, "r²SCAN+rVV10": -1.58, "optB88-vdW": -1.4, "RPBE": -0.53, "range": "1.05 eV, 85% of their mean size (0.18 eV without RPBE)", "signs": "agree"}, "clean": {"rev-vdW-DF2": -1.74, "r²SCAN+rVV10": -1.91, "optB88-vdW": -1.68, "RPBE": -0.78}}, "rise_from_the_clean_face_eV": {"rev-vdW-DF2": 0.29, "r²SCAN+rVV10": 0.33, "optB88-vdW": 0.28, "RPBE": 0.25, "range": "0.08 eV, 28% of their mean size (0.05 eV without RPBE)", "signs": "agree"}, "in_rev-vdW-DF2": {"bonded": "N to 1 Ru (×2)", "bonded_on_the_clean_face": "N to 1 Ru (×2)", "bonds_to_the_slab_Å": {"N1–Ru(s)": [2.19], "N4–Ru(s)": [2.19]}, "own_bonds_Å": {"N1–H2": 1.03, "N1–H3": 1.03, "N1–N4": 1.48, "N4–H5": 1.03, "N4–H6": 1.03}, "bader_charge_e": 0.14, "bader_charges_e": {"N1": -0.69, "H2": 0.38, "H3": 0.38, "N4": -0.69, "H5": 0.39, "H6": 0.38}, "work_function_eV": {"the_layer_alone": 4.33, "with_it": 3.65}, "wavenumbers_cm-1": "88 121 177 321 413 465 482 828 1027 1043 1102 1321 1517 1525 3245 3262 3348 3361", "to_the_nearest_spectators_Å": ["H2–H(l) 3.73", "H2–H(l) 4.02"], "structure_Å": "N1 0.00 0.00 2.06; H2 0.70 0.66 2.40; H3 -0.83 0.02 2.66; N4 0.60 -1.35 2.05; H5 -0.12 -2.02 2.34; H6 1.40 -1.39 2.70; Ru(s) -0.33 0.51 -0.05; Ru(s) 1.02 -1.81 -0.05; H(l) 2.88 3.69 2.57; H(l) 0.75 4.68 2.55"}, "notes": ["Some of the clean face's values are from a cell of another width."], "run_times": ["a search for a fragment's layers with the learned potential PET-MAD (180 atoms): 3,117 s on 16 vCPUs (AMD EPYC).", "anneals by molecular dynamics, and relaxations with a learned potential, and not DFT (120 atoms): 111 s on one shared H100.", "relaxations with a learned potential, and not DFT, 2 runs (120 to 126 atoms): 1 to 2 s each on one shared H100.", "rev-vdW-DF2 relaxation of a slab in our DFT code, 8 runs (120 to 126 atoms): 376 to 837 s each on 16 vCPUs (AMD EPYC, Intel Xeon).", "rev-vdW-DF2 single point on a slab in our DFT code, with a search for lower electronic states, 4 runs (120 to 126 atoms): 217 to 1,310 s each on 16 vCPUs (AMD EPYC, Intel Xeon).", "a search for a fragment's poses with the learned potential PET-MAD (106 atoms): 143 s on 16 vCPUs (AMD EPYC).", "a search for a fragment's poses among spectators with the learned potential PET-MAD (126 atoms): 455 s on 16 vCPUs (AMD EPYC).", "r²SCAN+rVV10 single point on a slab in our DFT code, with a search for lower electronic states, 2 runs (120 to 126 atoms): 590 to 756 s each on 16 vCPUs (Intel Xeon).", "optB88-vdW single point on a slab in our DFT code, with a search for lower electronic states, 2 runs (120 to 126 atoms): 171 to 198 s each on 16 vCPUs (Intel Xeon).", "RPBE single point on a slab in our DFT code, with a search for lower electronic states, 2 runs (120 to 126 atoms): 87 to 311 s each on 16 vCPUs (AMD EPYC, Intel Xeon).", "rev-vdW-DF2 force constants of an adsorbate by finite differences in our DFT code (126 atoms): 953 s on 16 vCPUs (AMD EPYC)."]}